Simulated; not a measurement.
{"formula": "PbSO4", "space_group": "Pnma", "property": "the electronic and static permittivities, Born charges and optical vibrations at Γ", "method": {"name": "the dielectric response, starting from the crystal as relaxed in PBE", "program": "our DFT code", "run_in": "PBE", "as_run": ["Our DFT code calculated the response to a field and the vibrations at Γ by perturbation theory in PBE, for the relaxed crystal."], "by_quantity": ["birefringence: PBE, of the electrons alone, at long wavelengths; in size", "refractive index: PBE, of the electrons alone, at long wavelengths"], "in_general": "Perturbation theory gives the electronic permittivity and, except in most magnets, the Born charges. Where it can't take the ground state's functional, another stands in. Harmonic vibrations give the ions' part. Against measurements, r²SCAN's electronic permittivity was typically 5% off (HSE06's 2%), at worst 31% high or 66% low, and the top frequency 3%. Across 120 crystals, r²SCAN's static permittivity was typically 4% off below 20, and 21% above. Our DFT code gives the electrons' response and force constants. A repeat uses VASP. Our own scripts take slopes where runs give only forces or Berry phases, impose symmetry and sum rules, find the modes, and apply Gonze and Lee's formulas."}, "notes": ["Our DFT code calculated the response to a field and the vibrations at Γ by perturbation theory in PBE, for the relaxed crystal."], "caution": "Some of these results are doubtful; see the notes after them.", "structure": {"cell": {"a": 8.583, "b": 5.535, "c": 7.143}, "sites": [["Pb", "4c", 0.2001, 0.25, 0.177], ["S", "4c", 0.064, 0.25, 0.6795], ["O", "4c", 0.1933, 0.25, 0.5384], ["O", "4c", 0.4076, 0.25, 0.9069], ["O", "8d", 0.0815, 0.0284, 0.8014]], "relaxed_in": "PBE", "starting_structure": "a measured one from the Crystallography Open Database"}, "values": {"electronic_permittivity": 3.63, "static_permittivity": null, "refractive_index": 1.904, "birefringence": 0.03, "lowest_optical_vibration_at_Γ_in_cm⁻¹": -36, "highest_vibration_at_Γ_without_the_longitudinal_shift_in_cm⁻¹": 1161, "highest_vibration_at_Γ_with_the_longitudinal_shift_in_cm⁻¹": 1170}, "notes_on_the_results": {"notes": ["Electronic permittivity ε∞, with the ions held: 3.68 along a, 3.64 along b and 3.56 along c, with a mean of 3.63. Well below the gap and above the vibrations, the mean gives a refractive index of 1.904, and the birefringence is 0.030.", "Born charges in e, as means over directions: Pb +3.42 (principal values +3.10, +3.20 and +3.96), S +3.81 (principal values +3.44, +3.62 and +4.36), O1 −1.75 (principal values −2.83, −1.34 and −1.09), O2 −1.66 (principal values −2.89, −1.12 and −0.95), O3 −1.91 (principal values −2.85, −1.59 and −1.30).", "The static permittivity is too unsure to count as a result. A vibration at Γ is imaginary, at 36i cm⁻¹, so in PBE the crystal would distort, unless zero-point motion or heat holds it. The ions' response holds only at a minimum. Moving the atoms along the vibration at 36i cm⁻¹ would lower the space group to P2_1/c. From the electrons and the real vibrations alone, the static permittivity would be 33.9 along a, 9.96 along b and 27.1 along c, with a mean of 23.7.", "Optical vibrations at Γ, without the longitudinal shift, run from 36i to 1161 cm⁻¹, and number 69. Other imaginary ones lie at 12i cm⁻¹. The lowest one's kinetic energy is 65% Pb and 35% O, and the highest one's 56% O and 44% S. With the field that a long polar wave brings, the highest frequency in any direction is 1170 cm⁻¹.", "By site, the lowest vibration's kinetic energy is 65% Pb, 16% O2 and 14% O3."], "on_the_method": {"caveats": ["The static permittivity is too unsure to count as a result. A vibration at Γ is imaginary, at 36i cm⁻¹, so in PBE the crystal would distort, unless zero-point motion or heat holds it.", "Other imaginary ones lie at 12i cm⁻¹."]}}, "run_times": {"this_calculation": ["Our DFT code, PBE DFPT Γ-point phonons, permittivity and Born charges with their ground state (24 atoms, 36 k-points, 96-point k-mesh for the field's response in a reduced basis): 2.6 min on 16 vCPUs (AMD EPYC)."]}}